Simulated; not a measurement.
{"reaction": "[Fe(H₂O)₆]³⁺ + C₇H₅O₂⁻ ⇌ [Fe(C₇H₅O₂)(H₂O)₅]²⁺ + H₂O", "what": "Binding of C₇H₅O₂⁻, to give Fe(III) with 1 × benzoate, at a net charge of +2", "ligand": {"name": "benzoate", "as_a_neutral_molecule": "C₇H₆O₂", "SMILES_without_its_movable_protons,_and_with_its_donors_numbered": "[O-:1]C(c1ccccc1)=[O:2]"}, "about": "An equilibrium in water at 25 °C and infinite dilution, of the sort that decides what wet etches, cleans and polishes dissolve and keep in solution. A complex here has one central atom, and is given in its lowest form found, with whatever number of bound waters that has. Ions and ligands are crossed to fill series, so many of these species would really precipitate, polymerise or react further, or form too slowly to be seen, and none of that is considered.", "series": ["Binding of C₇H₅O₂⁻, to give M(III) with 1 × benzoate, at a net charge of +2", "Binding of L, with a charge of −1, to give Fe(III) with 1 × L, at a net charge of +2", "Binding of C₇H₅O₂⁻, to give Fe(III) with n × benzoate, at a net charge of +3 − n"], "method": {"solvent": "There are two models of the water, both inside a continuum. The fuller one gives each solute 12 explicit outer waters, beyond any that are bound to its centre. The other has no outer waters. The continuum has no hydrogen bonds, and hydrates small or highly charged ions too weakly, so without outer waters a reaction that neutralises charge is often too favourable by many powers of ten.", "structures": "The learned potential OrbMol-v2, with a cheap continuum and corrections from DFT, searched the number of bound waters, the donors, the protons' places, the shape and the conformation. The lowest forms were then relaxed in B3LYP-D4 by PySCF, in C-PCM water with SMD's radii, with def2-SVP on H to F, def2-TZVP on heavier atoms (less the main groups' f functions), and diffuse functions on N, chalcogens and halogens. They were ranked by their free energy in ωB97M-V, the main method, less 8 kJ/mol for each bound water, which is our estimate of its gain from outer waters. The lowest was given outer waters, as were any close second and any likely form with one or two more bound waters, which may last only among outer ones. The lowest of those was then taken, by that method and the potential's vibrations, or by DFT's own where those were in doubt. It's used in every method. The model with no outer waters uses the form from which that cluster was begun, which needn't be its own lowest. Except under its clusters, a species is described below as it is with no outer waters.", "outer_waters": "The learned potential searched about 250 arrangements of the outer waters on that form, and B3LYP-D4 relaxed the whole of the likeliest cluster in which the solute keeps its protons and ligands. Its vibrations are from one-sided differences of DFT's forces, less the potential's estimate of their anharmonic error. A solute X has the chemical potential of X(H₂O)₁₂, less that of (H₂O)₁₂ at a twelfth of the liquid's concentration. One minimum so stands for the liquid's many arrangements. Bound waters may come off as it relaxes, which leaves more than 12 outer ones, and those further ones are subtracted at water's own chemical potential. The solute's conformation isn't searched again among the waters, so it may keep an inner hydrogen bond that they would really open. A free ligand, or an ion with only water's ligands, usually has the mean of two or three independent searches. Any CCSD(T) value with outer waters is ωB97M-V's, plus what CCSD(T) changes in the reaction without them, in which each proton is for this counted as H₃O⁺ less H₂O. There is none if a species has another form among the waters.", "free_energies": "All methods share the terms for nuclear motion: a rigid rotor with B3LYP-D4's unscaled harmonic vibrations, from differences of its forces, with Grimme's free-rotor entropy for modes under about 100 cm⁻¹. Small imaginary wavenumbers, which waters' nearly free turns often give, count as real. The terms include the spin's multiplicity and the symmetry number, which for a complex and its clusters is that of its donors on the nearest ideal polyhedron, halved if it's chiral and its ligand isn't. A linear complex has the whole molecule's, if that is larger. Other forms, conformers and orbital degeneracy aren't counted. Solutes are at 1 mol/L, and water is the pure liquid.", "stand_ins": "So it searched again, with a closed-shell element standing in for the centre, for the forms of [Fe(C₇H₅O₂)(H₂O)₅]²⁺. DFT relaxed both results with the real element, and the second was taken if it was clearly lower or a new form.", "energies": "Final energies are single points by PySCF, in the def2-TZVPD basis with density fitting, in SMD's continuum of water at 25 °C, with SMD18's radii for Br and I and at least 2 Å for each metal. Elements past Kr have def2's scalar-relativistic core potentials, and there is no other relativity, no spin–orbit coupling and no counterpoise correction. The second continuum is C-PCM, with 1.2 times the van der Waals radii (1.32 Å for H, and at least 2.4 Å for metals) and no surface tensions. The values in a vacuum are on the same structures. There most ions with two or more negative charges don't bind their last electrons, which only the basis holds in. Open shells are unrestricted. Several fillings of the centre's open shell were tried where its levels lie close.", "water": "With outer waters, a water molecule's chemical potential is the step from (H₂O)₁₂ to (H₂O)₁₃, by the means of about 16 searches of each. Without them, it's that of one molecule in the continuum, at 55.34 mol/L.", "properties": "Charges, spins and Wiberg's bond orders are of ωB97M-V's orbitals in SMD, in intrinsic atomic orbitals that are built on the free atoms' Hartree–Fock orbitals. The frontier levels are that calculation's too, where the lowest empty one is often a diffuse state, and the dipole is about the centre of mass.", "tests": "Of 464 species that were searched again with twice the starts, 13 came out over 14 kJ/mol lower with outer waters, which is 2.5 powers of ten in a constant, and 13 as much higher. The largest fall was 25 kJ/mol. Of 925 searches of outer waters on ions that had several, 1 ended over 25 kJ/mol above their middle one, or the lower of two. Such a stray is left out, but wouldn't be noticed in a complex with a ligand, which nearly always has only one. In 189 reactions with no outer waters, ωB97M-V/def2-QZVPPD was 2.9 kJ/mol from the main method on average (4.2% of their free energies' mean size). In 189 reactions with no outer waters, ωB97M-V by Psi4 was 0.9 kJ/mol from the main method on average (1.3% of their free energies' mean size).", "runs": "The runs below include those on rival forms, whose warnings needn't apply to the forms that are used."}, "results": [{"model": "with 12 outer waters", "equation": "[Fe(H₂O)₆]³⁺ + C₇H₅O₂⁻ ⇌ [Fe(C₇H₅O₂)(H₂O)₅]²⁺ + H₂O", "known_error": "Against 553 binding constants that were measured, or follow from measured constants, ωB97M-V's values with 12 outer waters were 2.5 powers of ten off on average (50% of their mean size), with a mean error of +1.8. The other methods' average misses were: PBE0-D3(BJ) 3.3, r²SCAN-D4 2.9, CCSD(T) 2.5 (on 131). Between like-charged cases that differ only in the ion or the ligand, the 2741 changes were off by 67% of their measured mean size, and 92% of the 1754 of a power of ten or more had the right sign. Within one oxidation state, the 2708 changes were off by 67% of their measured mean size, and 92% of the 1736 of a power of ten or more had the right sign. The check of ωB97M-V, whose marks were 2 powers of ten, 50% and 85%, was missed. For the 270 with a ligand that we class, like this one, as binding by one donor, the mean error was +0.3, with a standard deviation of 1.9. For the 51 with this case's charges, the mean error was +0.3, with a standard deviation of 2.1. For the 19 with this ion, the mean error was +2.4, with a standard deviation of 4.2. For the 5 with this ligand, the mean error was +3.1, with a standard deviation of 1.0.", "scatter": "Independent searches of one solute's outer waters scatter by about 6 kJ/mol, which here is a standard deviation of about 1.3 in the value.", "log₁₀ K of binding": {"ωB97M-V": 6.8, "PBE0-D3(BJ)": 7.3, "r²SCAN-D4": 7.4}, "agreement": "The 3 methods agree in sign, and span 0.6, or 9% of ωB97M-V's value. They share the structures and the model of the water, whose errors aren't in that spread."}, {"model": "with no outer waters", "equation": "[Fe(H₂O)₆]³⁺ + C₇H₅O₂⁻ ⇌ [Fe(C₇H₅O₂)(H₂O)₅]²⁺ + H₂O", "known_error": "Against 553 binding constants that were measured, or follow from measured constants, ωB97M-V's values with no outer waters were 9.3 powers of ten off on average (185% of their mean size), with a mean error of +9.3. The other methods' average misses were: PBE0-D3(BJ) 10.0, r²SCAN-D4 10.1, LC-ωPBE-D3(BJ) 10.4, CCSD(T) 9.1 (on 188). Between like-charged cases that differ only in the ion or the ligand, the 2741 changes were off by 121% of their measured mean size, and 93% of the 1754 of a power of ten or more had the right sign. Within one oxidation state, the 2708 changes were off by 120% of their measured mean size, and 93% of the 1736 of a power of ten or more had the right sign. The check of ωB97M-V, whose marks were 2 powers of ten, 50% and 85%, was missed. For the 270 with a ligand that we class, like this one, as binding by one donor, the mean error was +6.9, with a standard deviation of 5.1. For the 51 with this case's charges, the mean error was +10.5, with a standard deviation of 5.4. For the 19 with this ion, the mean error was +18.2, with a standard deviation of 9.7. For the 5 with this ligand, the mean error was +6.7, with a standard deviation of 2.5.", "log₁₀ K of binding": {"ωB97M-V": 14.4, "PBE0-D3(BJ)": 15.6, "r²SCAN-D4": 16.8, "LC-ωPBE-D3(BJ)": 14.7}, "agreement": "The 4 methods agree in sign, and span 2.4, or 17% of ωB97M-V's value. They share the structures and the model of the water, whose errors aren't in that spread.", "in_another_continuum": {"ωB97M-V in C-PCM": 22.9}}], "free_energy's_parts_kJ_per_mol": {"ωB97M-V energy in a vacuum": -1384.7, "ωB97M-V SMD solvation": 1284.2, "B3LYP-D4 nuclear motion, with spin and symmetry": 18.5, "total with no outer waters": -82.0, "ωB97M-V change to the model with outer waters": 43.4, "total with 12 outer waters": -38.6}, "species": [{"species": "[Fe(H₂O)₆]³⁺", "spin": "sextet", "spins_tried": ["sextet"], "ωB97M-V_⟨S²⟩": 8.754, "coordination_number": 6, "shape": "octahedral", "bonds_to_the_centre": [{"donor": "H₂O", "B3LYP-D4_lengths_Å": [2.031, 2.032, 2.033, 2.034, 2.035, 2.036], "ωB97M-V_bond_orders": [0.27, 0.26, 0.27, 0.27, 0.27, 0.27]}], "ωB97M-V_charges_e": {"Fe": 2.03, "H₂O, on average": 0.16}, "ωB97M-V_spin_on_the_centre": 4.42, "most_positive_proton": {"on": "O", "ωB97M-V_charge_e": 0.46, "B3LYP-D4_bond_length_Å": 0.974}, "ωB97M-V_levels_eV": {"highest filled": -12.939, "lowest empty": -2.692}, "ωB97M-V_dipole_D": 3.85, "ωB97M-V_SMD_solvation_energy_kJ_per_mol": -1959.8, "B3LYP-D4_zero_point_energy_kJ_per_mol": 389.2, "symmetry_number": 24, "searched": {"relaxations by the learned potential": 264, "constitutions ranked by DFT": 7, "forms that DFT began to relax": 4}, "its_clusters_with_outer_waters": [{"hydrogen_bonds_given_to_the_outer_waters": 12, "hydrogen_bonds_taken_from_them": 2, "ωB97M-V_charge_on_them_e": 1.03, "B3LYP-D4_bonds_to_the_centre_Å": {"H₂O": [2.023, 2.024, 2.038, 2.044, 2.055, 2.057]}, "ωB97M-V_chemical_potential_less_that_with_no_outer_waters_kJ_per_mol": -102.1}, {"hydrogen_bonds_given_to_the_outer_waters": 12, "hydrogen_bonds_taken_from_them": 1, "ωB97M-V_charge_on_them_e": 1.04, "B3LYP-D4_bonds_to_the_centre_Å": {"H₂O": [2.01, 2.022, 2.025, 2.03, 2.066, 2.083]}, "ωB97M-V_chemical_potential_less_that_with_no_outer_waters_kJ_per_mol": -101.3}, {"hydrogen_bonds_given_to_the_outer_waters": 12, "hydrogen_bonds_taken_from_them": 1, "ωB97M-V_charge_on_them_e": 1.06, "B3LYP-D4_bonds_to_the_centre_Å": {"H₂O": [2.021, 2.022, 2.025, 2.046, 2.066, 2.074]}, "ωB97M-V_chemical_potential_less_that_with_no_outer_waters_kJ_per_mol": -102.6}]}, {"species": "C₇H₅O₂⁻", "spin": "singlet", "ωB97M-V_most_negative_donor's_charge_e": -0.78, "ωB97M-V_levels_eV": {"highest filled": -9.283, "lowest empty": 1.095}, "ωB97M-V_dipole_D": 13.44, "ωB97M-V_SMD_solvation_energy_kJ_per_mol": -278.7, "B3LYP-D4_zero_point_energy_kJ_per_mol": 269.1, "symmetry_number": 2, "searched": {"relaxations by the learned potential": 132, "constitutions ranked by DFT": 1, "forms that DFT began to relax": 1}, "its_clusters_with_outer_waters": [{"hydrogen_bonds_given_to_the_outer_waters": 0, "hydrogen_bonds_taken_from_them": 4, "ωB97M-V_charge_on_them_e": -0.29, "ωB97M-V_chemical_potential_less_that_with_no_outer_waters_kJ_per_mol": -3.8}, {"hydrogen_bonds_given_to_the_outer_waters": 0, "hydrogen_bonds_taken_from_them": 4, "ωB97M-V_charge_on_them_e": -0.3, "ωB97M-V_chemical_potential_less_that_with_no_outer_waters_kJ_per_mol": -1.5}, {"hydrogen_bonds_given_to_the_outer_waters": 0, "hydrogen_bonds_taken_from_them": 4, "ωB97M-V_charge_on_them_e": -0.3, "ωB97M-V_chemical_potential_less_that_with_no_outer_waters_kJ_per_mol": -3.3}]}, {"species": "[Fe(C₇H₅O₂)(H₂O)₅]²⁺", "spin": "sextet", "spins_tried": ["sextet"], "ωB97M-V_⟨S²⟩": 8.755, "coordination_number": 6, "shape": "octahedral", "opposite_each_other": ["H₂O and H₂O", "H₂O and H₂O", "H₂O and carboxyl O of C₇H₅O₂"], "bonds_to_the_centre": [{"donor": "carboxyl O of C₇H₅O₂", "B3LYP-D4_lengths_Å": [1.893], "ωB97M-V_bond_orders": [0.47]}, {"donor": "H₂O", "B3LYP-D4_lengths_Å": [2.049, 2.073, 2.076, 2.078, 2.09], "ωB97M-V_bond_orders": [0.27, 0.22, 0.23, 0.23, 0.21]}], "ωB97M-V_charges_e": {"Fe": 1.97, "C₇H₅O₂": -0.58, "H₂O, on average": 0.12}, "ωB97M-V_spin_on_the_centre": 4.37, "most_positive_proton": {"on": "O", "ωB97M-V_charge_e": 0.452, "B3LYP-D4_bond_length_Å": 0.973}, "ωB97M-V_levels_eV": {"highest filled": -9.664, "lowest empty": -2.158}, "ωB97M-V_dipole_D": 24.9, "ωB97M-V_SMD_solvation_energy_kJ_per_mol": -923.5, "B3LYP-D4_zero_point_energy_kJ_per_mol": 600.0, "symmetry_number": 4, "searched": {"relaxations by the learned potential": 528, "constitutions ranked by DFT": 51, "forms that DFT began to relax": 18}, "other_forms": [{"form": "[Fe(C₇H₆O₂)(OH)(H₂O)₄]²⁺", "spin": "sextet", "shape": "octahedral", "donors": {"carboxyl O of C₇H₆O₂": 1, "H₂O": 4, "OH": 1}, "the_ligands'_movable_protons_are_on": {"carboxyl O": 1}, "free_energy_above_it_with_no_outer_waters_kJ_per_mol": {"ωB97M-V": 1.6, "PBE0-D3(BJ)": 2.1, "r²SCAN-D4": 1.3, "LC-ωPBE-D3(BJ)": 1.4}}, {"form": "[Fe(C₇H₅O₂)(H₂O)₄]²⁺", "spin": "sextet", "shape": "octahedral", "donors": {"carboxyl O of C₇H₅O₂": 2, "H₂O": 4}, "free_energy_above_it_with_no_outer_waters_kJ_per_mol": {"ωB97M-V": 9.9, "PBE0-D3(BJ)": 12.6, "r²SCAN-D4": 13.3, "LC-ωPBE-D3(BJ)": 8.6}}], "B3LYP-D4_harmonic_wavenumbers_cm⁻¹": "19i 28 47 66 79 95 104 111 114 126 149 150 158 161 183 198 210 222 232 284 297 327 348 366 374 405 408 417 430 444 449 451 468 607 626 627 641 648 664 678 689 699 729 832 840 866 966 978 1012 1017 1040 1044 1093 1156 1158 1174 1311 1340 1375 1473 1514 1536 1570 1572 1580 1581 1617 1641 1651 3003 3185 3195 3202 3214 3217 3718 3719 3721 3725 3766 3796 3796 3798 3799", "B3LYP-D4_atoms_Å": "Fe 0.000 0.000 0.000; O -0.194 -0.610 -1.782; C -1.189 -0.918 -2.576; C -0.815 -1.389 -3.933; C -1.822 -1.778 -4.833; C -1.481 -2.220 -6.111; C -0.135 -2.275 -6.497; C 0.871 -1.887 -5.604; C 0.534 -1.446 -4.323; O -2.372 -0.818 -2.212; H -2.868 -1.732 -4.526; H -2.264 -2.524 -6.809; H 0.130 -2.621 -7.499; H 1.919 -1.930 -5.907; H 1.313 -1.143 -3.623; O 0.209 1.959 -0.654; O -0.135 -1.860 0.916; O 2.045 -0.341 0.001; O -2.034 0.188 0.151; O 0.213 0.855 1.896; H -2.406 -0.219 -0.693; H 0.608 -2.143 1.478; H 0.043 0.272 2.656; H 0.854 2.531 -0.201; H 2.478 -0.401 -0.868; H -2.484 -0.212 0.915; H 2.592 0.252 0.546; H -0.262 1.685 2.075; H 0.362 2.068 -1.609; H -0.951 -2.062 1.406", "forms_compared_with_outer_waters": {"about": "Each is from its own search, and as DFT left it. Their free energies are by ωB97M-V and the learned potential's vibrations, and are unsure by about 10 kJ/mol. ", "forms": [{"form": "[Fe(C₇H₅O₂)(H₂O)₅]²⁺", "spin": "sextet", "shape": "octahedral", "donors": {"carboxyl O of C₇H₅O₂": 1, "H₂O": 5}, "free_energy_kJ_per_mol": 0}, {"form": "[Fe(C₇H₆O₂)(OH)(H₂O)₄]²⁺", "spin": "sextet", "shape": "octahedral", "donors": {"carboxyl O of C₇H₆O₂": 1, "H₂O": 4, "OH": 1}, "the_ligands'_movable_protons_are_on": {"carboxyl O": 1}, "free_energy_kJ_per_mol": 26}]}, "its_clusters_with_outer_waters": [{"hydrogen_bonds_given_to_the_outer_waters": 9, "hydrogen_bonds_taken_from_them": 1, "ωB97M-V_charge_on_them_e": 0.76, "B3LYP-D4_bonds_to_the_centre_Å": {"carboxyl O of C₇H₅O₂": [1.961], "H₂O": [2.02, 2.037, 2.051, 2.071, 2.082]}, "ωB97M-V_chemical_potential_less_that_with_no_outer_waters_kJ_per_mol": -70.6}], "the_first_cluster's_B3LYP-D4_atoms_Å": "Fe 0.000 0.000 0.000; O -0.084 -0.681 -1.837; C -1.038 -1.034 -2.637; C -0.624 -1.548 -3.976; C -1.600 -1.979 -4.889; C -1.222 -2.463 -6.142; C 0.133 -2.518 -6.493; C 1.109 -2.088 -5.587; C 0.734 -1.606 -4.332; O -2.245 -0.957 -2.330; H -2.654 -1.935 -4.612; H -1.984 -2.799 -6.849; H 0.428 -2.897 -7.475; H 2.167 -2.130 -5.859; H 1.490 -1.269 -3.626; O 0.090 1.933 -0.769; O -0.005 -1.911 0.746; O 2.036 -0.045 -0.022; O -2.067 0.125 0.030; O -0.018 0.754 1.873; H -2.359 -0.302 -0.830; H 0.901 -2.332 0.796; H 0.250 0.264 2.699; H 0.610 2.568 -0.207; H 2.499 0.035 -0.901; H -2.538 -0.327 0.799; H 2.499 0.571 0.611; H -0.400 1.641 2.118; H 0.493 1.944 -1.675; H -0.459 -2.098 1.612; O 1.199 1.786 -3.261; H 0.596 1.317 -3.862; H 1.417 2.615 -3.715; O -2.960 2.744 0.513; H -2.892 3.292 -0.284; H -2.661 1.849 0.234; O 1.366 3.529 1.005; H 1.637 4.432 0.778; H 0.568 3.615 1.579; O -3.287 -1.009 2.054; H -2.580 -1.481 2.556; H -3.631 -0.336 2.661; O 3.215 0.114 -2.397; H 2.579 0.730 -2.834; H 4.075 0.561 -2.407; O 3.154 -1.112 2.893; H 3.258 -0.223 2.505; H 2.975 -1.709 2.132; O 3.193 1.596 1.731; H 2.594 2.367 1.574; H 4.077 1.897 1.473; O 0.763 -0.641 4.002; H 0.859 -0.191 4.854; H 1.683 -0.872 3.691; O -0.999 3.187 2.308; H -1.775 3.143 1.687; H -1.345 3.447 3.175; O -1.149 -2.311 3.134; H -1.166 -3.201 3.518; H -0.479 -1.789 3.642; O 2.458 -2.923 0.827; H 2.763 -2.840 -0.115; H 2.545 -3.861 1.052; O 3.187 -2.664 -1.798; H 3.182 -1.727 -2.087; H 2.520 -3.094 -2.356"}], "run_times": ["a search by a learned potential (OrbMol-v2, with a cheap continuum), with single points by B3LYP-D4 in C-PCM water in PySCF, 3 runs (3 to 22 atoms): 18 to 140 s each on 8 vCPUs (AMD EPYC, Intel Xeon).", "relaxation of the likeliest forms by B3LYP-D4 in C-PCM water, in PySCF (22 atoms): 554 s on 8 vCPUs (AMD EPYC).", "a search by a learned potential (OrbMol-v2, with a cheap continuum), with single points and forces by B3LYP-D4 in C-PCM water in PySCF, 3 runs (22 to 33 atoms): 166 to 2,660 s each on 8 vCPUs (AMD EPYC).", "relaxation of the likeliest forms by B3LYP-D4 in C-PCM water, in PySCF, 2 runs (3 to 14 atoms): 17 to 75 s each on 4 vCPUs (AMD EPYC).", "vibrations by B3LYP-D4 in C-PCM water, in PySCF, 2 runs (3 to 14 atoms): 5 to 315 s each on 4 vCPUs (AMD EPYC).", "def2-TZVPD single points in PySCF, in four functionals in SMD water, and in ωB97M-V also in C-PCM and a vacuum, 5 runs (3 to 22 atoms): 11 to 854 s each on 4 vCPUs (AMD EPYC, Intel Xeon).", "vibrations by B3LYP-D4 in C-PCM water, in PySCF, 2 runs (19 to 27 atoms): 302 to 1,161 s each on 16 vCPUs (AMD EPYC).", "a search of outer waters by a learned potential (OrbMol-v2, with a cheap continuum), 8 runs (50 to 66 atoms): 675 to 2,091 s each on 32 vCPUs (AMD EPYC, Intel Xeon).", "relaxation with outer waters by B3LYP-D4 in C-PCM water, in PySCF, 6 runs (50 to 55 atoms): 441 to 1,444 s each on 16 vCPUs (AMD EPYC, Intel Xeon).", "vibrations with outer waters by B3LYP-D4 in C-PCM water, in PySCF, 21 runs (50 to 66 atoms): 1,097 to 3,767 s each on 32 vCPUs (AMD EPYC, Intel Xeon).", "def2-TZVPD single points in PySCF, in three functionals in SMD water, 6 runs (50 to 55 atoms): 773 to 1,897 s each on 16 vCPUs (AMD EPYC).", "relaxation of the likeliest forms by B3LYP-D4 in C-PCM water, in PySCF, 2 runs (30 to 33 atoms): 1,486 to 2,446 s each on 16 vCPUs (AMD EPYC, Intel Xeon).", "a search by a learned potential (OrbMol-v2, with a cheap continuum and a closed-shell stand-in for the centre), with single points and forces by B3LYP-D4 in C-PCM water in PySCF (30 atoms): 2,025 s on 8 vCPUs (AMD EPYC).", "def2-TZVPD single points in PySCF, in four functionals in SMD water, and in ωB97M-V also in C-PCM and a vacuum, 5 runs (27 to 33 atoms): 1,114 to 2,217 s each on 8 vCPUs (AMD EPYC, Intel Xeon).", "vibrations by B3LYP-D4 in C-PCM water, in PySCF, 2 runs (30 atoms): 1,040 to 1,506 s each on 32 vCPUs (AMD EPYC, Intel Xeon).", "relaxation with outer waters by B3LYP-D4 in C-PCM water, in PySCF, 2 runs (66 atoms): 1,811 to 4,962 s each on 32 vCPUs (AMD EPYC).", "def2-TZVPD single points in PySCF, in three functionals in SMD water, 2 runs (66 atoms): 2,435 to 2,549 s each on 32 vCPUs (AMD EPYC, Intel Xeon)."]}